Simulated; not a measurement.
{"formula": "V2Ru", "space_group": "I4/mmm", "property": "surface energy and work function", "of": {"face": "(0 0 1)", "termination": "half a plane of Ru, with V at 1.52 Å beneath it as cut"}, "method": {"name": "r²SCAN on a slab", "program": "dft", "known_error": "In our r²SCAN tests, work functions were 0.2 eV too low on average and up to 0.7 (37 faces of 16 crystals), and five elements' mean surface energies within 21% of measurement; compounds' are untested."}, "notes": ["The surface stress is rough: in our test on one face of a metal, it went from 0.8 to 1.9 N/m with the mesh and the thickness.", "The cut leaves half of one plane on each side, and a face that ends in a whole plane can have very different values.", "The cut breaks 57.0 V–Ru (2.59 to 2.99 Å), 22.8 Ru–Ru (2.96 Å) and 11.4 V–V (3.05 Å) bonds per nm², for the two new faces together.", "The slab is bare and stoichiometric. A learned potential (PET-OMat) chose its cut and starting positions, from which r²SCAN relaxed it. A reconstruction may have been missed, and no other thickness was tried."], "structure": {"cell": {"a": 2.961, "c": 9.026}, "sites": [["V", "4e", 0, 0, 0.3311], ["Ru", "2a", 0, 0, 0]], "relaxed_in": "r²SCAN", "starting_structure": "a calculated one, made by putting other elements into a structure from the Materials Project or the Crystallography Open Database and relaxing it with the learned potential PET-OMat", "slab": {"atoms": 18, "thickness_A": 13.5, "surface_cell": {"a": 4.19, "b": 4.19, "gamma": 90.0}}}, "values": {"surface_energy_J_per_m2": 3.22, "work_function_eV": 3.32, "tensile_surface_stress_averaged_over_directions_N_per_m": 3.7, "outer_atoms_move_out_from_slab_middle_A": {"Ru": -0.27}}, "ground_state": {"method": "r²SCAN", "program": "dft", "energy_above_hull_meV_per_atom": 0, "magnetic_order": "none"}, "notes_on_the_results": {"notes": ["Another cut of this face gives 3.3 J/m², as the mean of its two sides."]}, "run_times": {"this_property": ["The learned potential PET-OMat, first guess at the structure, which DFT may not use (3 atoms): 9 s on 4 vCPUs (AMD EPYC).", "The learned potential PET-OMat, screening and relaxations of candidate slabs, 4 runs (at most 112 atoms): from 23 s (1 face) to 50 s (12 faces) on 16 vCPUs, summing to 2.3 min.", "r²SCAN relaxation in a fixed cell, 2 runs (cell with vacuum, 5 steps): 40 s (9 atoms, 169 k-points) and 3.1 min (21 atoms, 78 k-points) on 4 vCPUs (Intel Xeon).", "r²SCAN relaxation in a fixed cell (18 atoms, 81 k-points, cell with vacuum, 5 steps): 26 s on 16 vCPUs (Intel Xeon).", "r²SCAN relaxation in a fixed cell (18 atoms, 104 k-points, cell with vacuum, 5 steps): 4 s on one H100 GPU.", "r²SCAN single point, 3 runs: from 8 s (6 atoms, 2,535 k-points) to 34 s (18 atoms, 169 k-points, cell with vacuum) on 16 vCPUs, summing to 73 s.", "r²SCAN single point, 5 runs: from 58 s (3 atoms, 5,415 k-points) to 2.2 min (18 atoms, 209 k-points, cell with vacuum) on 4 vCPUs (Intel Xeon), summing to 6.9 min.", "Together these used 1.8 vCPU-hours and 4 s of an H100.", "These runs were for 4 cuts of its faces together."]}}